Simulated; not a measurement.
{"formula": "MnNi4Pt", "space_group": "F-43m", "property": "electric field gradients and quadrupole couplings", "method": {"name": "r²SCAN", "program": "our DFT code", "known_error": "In our tests on 74 crystals, none a known magnet or with a U, 83 quadrupole couplings lay typically 10% from the measured ones, but small ones can be far off, and in four salts with nearly degenerate d orbitals Fe's Mössbauer splittings were mostly 1.6 to 3 times too large."}, "notes": ["The gradients are for atoms at rest. Vzz is the tensor's principal value of largest size. A coupling is the size of eQVzz/h, for the isotope's tabulated quadrupole moment Q (Stone, IAEA, INDC(NDS)-0833, 2021).", "Spin–orbit coupling is left out, which can move the gradients at and beside Pt. In our tests it moved some heavy elements' by next to nothing, and Bi's in Bi₂Se₃ by over half.", "The gradient at Ni is less sure than the known error says. In our repeats of gradients over 0.3 × 10²¹ V/m² that passed our other checks, our DFT code's and VASP's sizes differed by over a quarter at 17 of 48 sites of Ni and 12 of 44 of Ir, against 4% of all others.", "The gradients are those of the magnetic state, whose order, uneven filling of the orbitals or slight distortion can give a site a gradient or an asymmetry that the structure's symmetry forbids. Where it makes a site's atoms differ, the largest is given. An NQR line leaves out the hyperfine field of that order, which would split it.", "The remaining notes are on the crystal's structure and ground state.", "r²SCAN can give a metal moments that are too large, or that the real one lacks, and can choose the wrong order."], "caution": "The crystal's structure or ground state is in some doubt; see the notes after the results.", "structure": {"cell": {"a": 6.599}, "sites": [["Mn", "4a", 0, 0, 0], ["Ni", "16e", 0.6242, 0.6242, 0.6242], ["Pt", "4c", 0.25, 0.25, 0.25]], "relaxed_in": "r²SCAN", "starting_structure": "a calculated one from the Alexandria database"}, "values": {"sites": {"Mn": {"Vzz_1e21_V_per_m2": 0.0}, "Ni": {"Vzz_1e21_V_per_m2": 2.13, "asymmetry": 0.0, "Vzz_axis": "along ⟨111⟩", "isotope": "61Ni", "quadrupole_coupling_size_MHz": 8.34, "highest_NQR_line_MHz": 4.17}, "Pt": {"Vzz_1e21_V_per_m2": 0.0}}}, "ground_state": {"method": "r²SCAN", "program": "our DFT code", "energy_above_hull_meV_per_atom": 115, "magnetic_order": "ferromagnetic"}, "notes_on_the_results": {"notes": ["Among the atoms of Ni, Vzz lies along 4 different directions.", "By Löwdin's projections, Ni's d orbitals hold 8.84 electrons, and dxy + dx²−y² − (dxz + dyz)/2 − dz² is +0.12, with z along the axis of Vzz. These counts move charge from anions to cations, so they compare only between sites with like neighbours, and to about 0.03 electron. A positive imbalance makes Vzz more positive, but uneven p orbitals, which aren't counted, often outweigh it.", "The remaining notes are on the crystal's structure and ground state.", "A non-collinear magnetic order, of which none was calculated, is likely to be lower."]}, "run_times": {"this_property": ["Our DFT code, r²SCAN single point with electric field gradients (6 atoms, 5,488 k-points, spin-polarised): 51 s on 16 vCPUs (Intel Xeon).", "Our DFT code, r²SCAN single point with electric field gradients (6 atoms, 14×14×14 k-mesh, spin-polarised): 79 s on 4 vCPUs (Intel Xeon).", "Our DFT code, r²SCAN single point (6 atoms, 11×11×11 k-mesh, spin-polarised): 54 s on 4 vCPUs (Intel Xeon).", "Together these used 22 vCPU-minutes."]}}